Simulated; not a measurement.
{"material": "amorphous Sb₂₈Te₇₂", "family": "selector and phase-change alloys", "design": {"base": "Te", "second": "Sb", "second_percent": 28, "third": null, "third_percent": 0, "fourth": null, "fourth_percent": 0}, "nominal_atomic_percent": {"Sb": 28.0, "Te": 72.0}, "method": "One cell of this glass, which learned potentials quenched from the melt and DFT then relaxed. One cell's values scatter about the glass's. The melts were cooled under a load, which was chosen to bring six trial glasses near their measured densities. So fast a quench leaves more disorder than a real glass has, and the composition may really crystallise or unmix. VASP then calculated the cells in r²SCAN+rVV10 at one k-point, without spin. A cell counts as relaxed if no force is over 0.15 eV/Å. A learned potential proposes how the ions follow a strain or a field, and directions in which it slides are pinned. That can leave one cell's modulus a fifth too high. The moduli are Voigt's averages, an upper bound. Neighbours are counted within 0.4 Å of the sum of their covalent radii but not across four-membered rings, and their means are over the atoms. The mean bond length averages each kind of bond's median. The formation energy is from the elements' crystals and molecules, whose runs had their own cutoff and k-meshes, with no correction. The electrons' responses are plain r²SCAN's. The spectrum is of independent electrons on a finer mesh, with the empty bands raised by HSE06's shift. Tauc's line is fitted where α is 100,000 to 400,000 per cm. The index is at 1550 nm, from that spectrum alone. The index leaves out the defects' absorption, below the Tauc gap or under 0.25 eV in r²SCAN. A nearly gapless cell's index can be a fifth from the others'.", "check_against_measurements": {"summary": "Against measurements on chalcogenide films and glasses, this method's mean error, and its root-mean-square error in a change, were: density 3% low and 4% (32 cases, and 1 with no value); Young's modulus 14% low and 20% (32 cases); index 7% high and 11% (18 cases); dielectric constant κ 4% high and 24% (8 cases, and 2 with no value); Tauc gap 22% low and 29% (27 cases). Over amorphous materials of all sorts, they were 1% high and 2% for 50 bond lengths, and 1% high and 13% for 53 coordination numbers. Between like materials the Tauc gap did no better than predicting no change. There were too few cases to judge dielectric constant κ. No formation energy or thermal conductivity was compared.", "properties": {"density": {"bar": "met", "least_change_taken_as_resolved": "10%"}, "Young's modulus": {"bar": "missed, with an error in a change of 20%, against a bar of 13% and 44% for predicting no change", "least_change_taken_as_resolved": "22%"}, "refractive index": {"bar": "missed, with an error in a change of 11%, against a bar of 3.5% and 22% for predicting no change", "least_change_taken_as_resolved": "13%"}, "mean bond length": {"bar": "missed, with an error in a change of 2.7% among films, against a bar of 2% and 22% for predicting no change", "least_change_taken_as_resolved": "4%"}, "mean coordination number": {"bar": "missed, with an error in a change of 13% (15% among films), against a bar of 10% and 69% for predicting no change", "least_change_taken_as_resolved": "17%"}}, "failed": {"Tauc gap, between like materials": "an error in a change of 29%, against a bar of 9% and 24% for predicting no change"}}, "atoms_in_the_cell": {"Sb": 28, "Te": 72}, "density_g_per_cm3": 5.922, "youngs_modulus_gpa": 20.156, "mean_coordination": 2.52, "mean_bond_length_angstrom": 2.898, "formation_energy_ev_per_atom": 0.028, "refractive_index": 4.956, "bulk_modulus_gpa": 18.178, "shear_modulus_gpa": 7.663, "hse06_gap_between_levels_at_gamma_ev": 0.342, "failures": ["It gave no response to a field. Its gap in r²SCAN is under 0.25 eV, which is too narrow for a finite field."], "structure_from_the_learned_potential": {"cubic_cell_side_angstrom": 15.051, "positions_angstrom": {"Sb": [[11.856, 2.978, 0.131], [11.058, 13.569, 14.559], [11.95, 0.504, 3.543], [11.961, 13.608, 7.251], [7.718, 6.309, 12.861], [4.757, 1.152, 2.659], [1.554, 6.359, 1.092], [4.244, 13.1, 5.521], [12.566, 11.317, 3.726], [9.273, 1.633, 9.677], [5.492, 7.667, 1.061], [14.953, 1.321, 12.445], [0.816, 1.954, 1.698], [1.122, 6.299, 5.127], [3.271, 14.168, 14.003], [8.01, 7.581, 8.801], [1.803, 9.871, 13.368], [4.989, 5.147, 3.832], [9.79, 9.717, 14.431], [11.46, 5.799, 9.31], [12.554, 9.449, 7.542], [4.806, 10.198, 9.497], [1.399, 3.538, 8.057], [8.747, 2.885, 13.121], [5.133, 5.023, 9.213], [1.712, 5.528, 11.642], [13.133, 11.329, 11.313], [8.232, 4.377, 1.701]], "Te": [[10.61, 7.717, 11.29], [14.827, 8.105, 11.791], [13.48, 0.654, 0.652], [14.151, 6.927, 8.798], [2.022, 14.417, 2.081], [7.422, 6.869, 3.003], [3.254, 7.457, 13.751], [6.894, 13.783, 7.45], [9.863, 5.849, 14.826], [3.121, 7.607, 3.201], [1.616, 10.295, 6.789], [14.221, 9.129, 5.22], [5.876, 4.83, 14.431], [1.795, 11.904, 4.544], [13.979, 5.002, 6.751], [7.692, 0.642, 11.838], [6.463, 6.433, 6.684], [13.208, 1.008, 8.517], [6.496, 13.914, 2.493], [11.993, 13.937, 11.479], [14.507, 5.245, 3.079], [4.339, 8.352, 6.616], [0.358, 13.236, 13.096], [13.063, 6.291, 13.024], [14.948, 8.757, 1.204], [5.722, 0.421, 15.021], [7.192, 1.462, 7.763], [14.826, 3.622, 10.54], [10.715, 11.058, 5.903], [10.564, 7.131, 6.999], [8.643, 12.264, 13.94], [11.356, 2.666, 7.034], [6.241, 10.138, 5.505], [14.674, 2.586, 4.521], [6.081, 12.042, 11.295], [13.855, 13.78, 4.723], [14.986, 4.537, 14.117], [3.605, 3.896, 1.644], [9.044, 4.362, 5.641], [11.501, 2.648, 12.375], [8.42, 4.376, 9.906], [9.221, 9.987, 2.126], [14.018, 11.968, 8.558], [9.371, 1.57, 0.584], [4.308, 11.392, 14.07], [2.001, 10.2, 10.555], [4.046, 14.093, 11.201], [11.217, 8.411, 3.24], [2.54, 6.278, 8.83], [9.972, 0.571, 5.718], [1.094, 14.633, 10.569], [10.613, 4.462, 3.382], [2.719, 3.982, 5.387], [5.728, 10.321, 2.357], [7.612, 10.346, 8.118], [9.988, 13.466, 9.542], [10.522, 13.265, 2.495], [8.058, 13.24, 4.887], [6.777, 2.721, 4.064], [3.307, 12.416, 8.11], [12.522, 11.157, 14.576], [4.05, 3.533, 11.494], [2.193, 2.004, 13.972], [3.778, 2.149, 9.022], [3.114, 11.058, 1.586], [0.061, 12.58, 1.011], [3.5, 0.763, 5.727], [6.992, 8.869, 13.87], [12.459, 7.544, 0.729], [0.583, 0.832, 6.888], [5.698, 7.471, 10.712], [10.585, 10.333, 10.258]]}}, "structure_relaxed_by_dft": {"cubic_cell_side_angstrom": 15.229, "positions_angstrom": {"Sb": [[12.026, 3.076, 0.088], [11.048, 13.78, 14.662], [12.203, 0.832, 3.654], [12.052, 13.817, 7.212], [7.904, 6.511, 12.925], [4.776, 1.195, 3.041], [1.479, 6.343, 1.172], [4.362, 13.138, 5.646], [12.322, 11.874, 3.432], [9.3, 1.56, 9.815], [5.634, 7.879, 1.113], [14.988, 1.067, 12.475], [0.886, 1.834, 1.463], [1.221, 6.386, 5.23], [3.341, 14.291, 14.123], [8.052, 7.648, 8.922], [1.805, 9.912, 13.478], [4.857, 5.181, 3.758], [10.224, 9.819, 14.826], [11.832, 6.028, 9.282], [12.627, 9.632, 7.214], [4.607, 10.575, 9.496], [1.401, 3.72, 8.528], [8.82, 2.823, 13.266], [5.271, 4.915, 9.632], [1.779, 5.671, 12.115], [13.13, 11.491, 11.154], [8.281, 4.325, 1.705]], "Te": [[10.924, 7.855, 11.329], [15.101, 8.001, 11.936], [13.617, 0.679, 0.655], [14.319, 7.206, 8.597], [2.132, 14.481, 1.966], [7.485, 6.887, 3.006], [3.399, 7.576, 13.759], [7.112, 13.888, 7.484], [10.01, 5.758, 15.032], [3.065, 7.667, 3.166], [1.448, 10.149, 6.434], [14.382, 9.34, 4.94], [6.014, 5.028, 14.41], [1.818, 12.168, 4.564], [14.242, 5.013, 6.731], [7.986, 0.412, 12.074], [6.561, 6.392, 6.859], [13.366, 0.907, 8.678], [6.425, 14.222, 2.298], [11.96, 14.046, 11.437], [14.892, 5.246, 3.157], [4.552, 8.311, 6.518], [0.395, 13.39, 13.343], [13.174, 6.417, 13.234], [15.102, 8.828, 1.125], [5.86, 0.185, 14.989], [7.115, 1.362, 8.049], [14.905, 3.636, 10.803], [10.702, 11.362, 5.767], [10.681, 7.188, 6.972], [8.7, 12.205, 14.455], [11.546, 2.808, 7.202], [6.387, 10.133, 5.555], [14.975, 2.512, 4.847], [5.998, 12.308, 11.346], [13.938, 14.015, 4.616], [14.84, 4.466, 14.415], [3.573, 3.927, 1.566], [9.486, 4.47, 5.822], [11.604, 2.649, 12.555], [8.402, 4.239, 10.339], [9.683, 10.133, 2.383], [14.114, 11.96, 8.435], [9.464, 1.626, 0.641], [4.335, 11.483, 14.239], [1.96, 10.39, 10.67], [4.235, 14.445, 11.349], [11.389, 8.199, 3.444], [2.625, 6.318, 9.404], [10.124, 0.726, 5.798], [0.989, 14.548, 10.645], [10.675, 4.405, 3.378], [3.055, 4.315, 5.926], [5.854, 10.472, 2.382], [7.695, 10.346, 8.143], [10.004, 13.571, 9.418], [10.556, 13.923, 2.39], [8.116, 13.666, 4.886], [6.754, 2.86, 4.185], [3.188, 12.693, 8.177], [12.671, 11.467, 14.721], [4.467, 3.662, 12.062], [2.054, 1.903, 13.994], [3.568, 2.22, 9.652], [3.229, 11.171, 1.63], [0.166, 12.698, 1.031], [3.696, 0.647, 5.702], [7.236, 9.03, 14.172], [12.608, 7.586, 0.902], [0.497, 0.979, 7.13], [5.841, 7.559, 10.826], [10.595, 10.47, 10.33]]}}, "run_times": ["melt and quench on a learned NEP in LAMMPS, and an anneal on PET-MAD-S 1.6, 6 runs (100 atoms): 712 to 1,167 s each on 4 vCPUs (AMD EPYC, Intel Xeon).", "r²SCAN+rVV10 relaxation in VASP, 5 runs (100 atoms): 915 to 1,919 s each on 16 vCPUs (AMD EPYC, Intel Xeon).", "a step, with no result, 4 runs: 65 to 95 s each on 16 vCPUs (Intel Xeon).", "r²SCAN+rVV10 elastic constants in VASP, 5 runs (100 atoms): 1,062 to 1,438 s each on 16 vCPUs (AMD EPYC, Intel Xeon).", "HSE06 levels in VASP, 4 runs (100 atoms): 155 to 269 s each on 16 vCPUs (AMD EPYC, Intel Xeon).", "r²SCAN optical spectrum in VASP, 4 runs (100 atoms): 455 to 695 s each on 16 vCPUs (AMD EPYC, Intel Xeon)."]}